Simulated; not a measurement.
{"formula": "Fe3Cr2Ti(PO4)6", "space_group": "P1", "property": "relaxed structure and formation energy", "method": {"name": "r²SCAN+U (U = 2.5 eV on Fe, 1 eV on Cr and 1.4 eV on Ti)", "program": "dft", "known_error": "On oxides and halides with a U in our tests, it missed measured formation enthalpies by 0.03 eV per atom and volumes by 1% on average. Its competing phases and elements may have used any of our builds. Put on one zero, their energies agreed within 0.13 meV per atom in nine of ten, but about one magnetic run in fifty ended in another state."}, "notes": ["A learned potential took the relaxation's first steps, and DFT finished it. No distortion of lower symmetry was looked for, except any that an order of spins or orbitals brings, so the crystal may be unstable against one.", "The hull is built from a list of measured and predicted phases of these elements, in the same method. Most of those were relaxed by a learned potential and then loosely by DFT, which in a few left the potential's cell as it was.", "The energies of the metals with a U, and of O₂, F₂ and Cl₂, each have a shift that is fitted to measured formation enthalpies.", "A label such as Fe1 counts that element's sites, in the structure's order.", "The formation energy is relative to Fe's fitted energy, Cr's fitted energy, Ti's fitted energy, black P (measured enthalpies usually start from red P or else from white P, which lies higher) and O₂'s fitted energy.", "In our tests on oxides, the gap in r²SCAN with a U missed measured ones by 0.5 eV on average, and was about as often too wide as too narrow.", "r²SCAN+U can choose the wrong magnetic order, or give one to a crystal that really has none.", "With a U, an order of the d orbitals can distort a crystal far more than it really does."], "caution": "Some of these results are doubtful; see the notes after them.", "structure": {"cell": {"a": 8.323, "b": 8.405, "c": 8.508, "alpha": 60.75, "beta": 61.08, "gamma": 61.5}, "sites": [["Fe", "1a", 0, 0, 0], ["Fe", "1a", 0.2135, 0.2085, 0.2046], ["Fe", "1a", 0.5019, 0.5012, 0.5048], ["Cr", "1a", 0.3578, 0.3558, 0.3557], ["Cr", "1a", 0.8569, 0.8568, 0.8577], ["Ti", "1a", 0.7154, 0.7107, 0.7107], ["P", "1a", 0.1114, 0.8003, 0.3899], ["P", "1a", 0.3092, 0.603, 0.905], ["P", "1a", 0.4044, 0.1047, 0.8054], ["P", "1a", 0.6007, 0.9094, 0.3184], ["P", "1a", 0.8127, 0.4006, 0.1041], ["P", "1a", 0.9026, 0.3092, 0.6045], ["O", "1a", 0.0404, 0.8366, 0.2396], ["O", "1a", 0.1021, 0.3116, 0.4471], ["O", "1a", 0.1076, 0.7552, 0.9244], ["O", "1a", 0.1731, 0.9631, 0.35], ["O", "1a", 0.2522, 0.0266, 0.8507], ["O", "1a", 0.278, 0.6036, 0.4004], ["O", "1a", 0.3096, 0.4423, 0.1033], ["O", "1a", 0.3543, 0.53, 0.7524], ["O", "1a", 0.3664, 0.1712, 0.9605], ["O", "1a", 0.4105, 0.2671, 0.6064], ["O", "1a", 0.4355, 0.1057, 0.3163], ["O", "1a", 0.4693, 0.6798, 0.852], ["O", "1a", 0.5304, 0.7507, 0.3643], ["O", "1a", 0.6106, 0.9519, 0.7816], ["O", "1a", 0.6122, 0.4052, 0.2637], ["O", "1a", 0.6718, 0.8616, 0.4772], ["O", "1a", 0.7516, 0.3456, 0.5301], ["O", "1a", 0.7524, 0.935, 0.1217], ["O", "1a", 0.7899, 0.6037, 0.9466], ["O", "1a", 0.8389, 0.4707, 0.6793], ["O", "1a", 0.8667, 0.2477, 0.0277], ["O", "1a", 0.9211, 0.1106, 0.7611], ["O", "1a", 0.9585, 0.771, 0.5906], ["O", "1a", 0.9669, 0.3705, 0.1715]], "relaxed_in": "r²SCAN+U (U = 2.5 eV on Fe, 1 eV on Cr and 1.4 eV on Ti)", "before_relaxation": {"source": "a calculated one from the Materials Project", "space_group": "R3", "cell": {"a": 8.64, "c": 20.771}, "sites": [["Fe", "3a", 0, 0, 0], ["Fe", "3a", 0, 0, 0.2073], ["Fe", "3a", 0, 0, 0.4995], ["Cr", "3a", 0, 0, 0.3543], ["Cr", "3a", 0, 0, 0.8544], ["Ti", "3a", 0, 0, 0.708], ["P", "9b", 0.0006, 0.7043, 0.1032], ["P", "9b", 0.0365, 0.3697, 0.2698], ["O", "9b", 0.0039, 0.8028, 0.1646], ["O", "9b", 0.0082, 0.1939, 0.6633], ["O", "9b", 0.0135, 0.8349, 0.7769], ["O", "9b", 0.0187, 0.1824, 0.2804], ["O", "9b", 0.1393, 0.4645, 0.2092], ["O", "9b", 0.1387, 0.6738, 0.709], ["O", "9b", 0.1671, 0.4855, 0.5961], ["O", "9b", 0.1678, 0.6801, 0.095]]}}, "values": {"formation_energy_eV_per_atom": -2.364, "energy_above_hull_meV_per_atom": 62, "band_gap_eV": 0.19, "gap_is_direct": false, "least_direct_gap_eV": 0.28, "density_g_per_cm3": 3.42, "volume_Å3_per_atom": 11.98, "magnetic_order": "ferrimagnetic", "kind_of_order_is_decided_in_this_method": false, "net_moment_μB_per_formula_unit": 2.0, "dimensions_of_bonding": 3, "is_polar": true, "nearest_neighbours_Å": {"P–O": 1.5, "Ti–O": 1.87, "Fe–O": 1.91, "Cr–O": 2.03}, "neighbours": {"Fe1": "6 O at 1.91 to 2.10 Å [FeO₆ octahedron, uneven bonds, angles 78 to 103°]", "Fe2 and Fe3": "6 O at 1.91 to 2.24 Å [FeO₆ octahedron, uneven bonds, angles 70 to 102°]", "Cr1": "6 O at 2.03 to 2.08 Å [CrO₆ octahedron, angles 75 to 105°]", "Cr2": "6 O at 2.09 to 2.36 Å", "Ti": "6 O at 1.87 to 2.06 Å [TiO₆ octahedron, uneven bonds, angles 78 to 100°]", "P1, P2, P3, P4, P5 and P6": "4 O at 1.50 to 1.57 Å", "O1, O4, O5, O8, O9, O13, O17, O21 and O24": "1 P at 1.50 to 1.52 Å and 1 Fe at 1.91 to 1.93 Å (P–O–Fe 145 to 155°)", "O2, O3, O6, O7, O10, O11, O15 and O22": "1 P at 1.54 to 1.57 Å, 1 Cr at 2.03 to 2.11 Å and 1 Fe at 2.07 to 2.24 Å", "O12, O16 and O20": "1 P at 1.53 to 1.54 Å and 1 Ti at 1.87 to 1.88 Å (P–O–Ti 153 to 160°)", "O14, O19 and O23": "1 P at 1.54 to 1.57 Å, 1 Ti at 1.97 to 2.06 Å and 1 Cr at 2.11 to 2.36 Å", "O18": "1 P at 1.52 Å, 1 Fe at 2.02 Å (P–O–Fe 134°) and 1 Cr at 2.29 Å"}, "shortest_distances_of_other_pairs_Å": {"Fe–Cr": 2.92, "Cr–Ti": 2.96}, "lowest_mixture_of_other_formulas": [{"formula": "CrPO4", "space_group": "Imma", "share_of_atoms": 0.333, "formation_energy_eV_per_atom": -2.47, "structure_is_from": "the Materials Project"}, {"formula": "Fe7(PO4)6", "space_group": "P-1", "share_of_atoms": 0.257, "formation_energy_eV_per_atom": -2.199, "structure_is_from": "the Materials Project"}, {"formula": "FeTi4(PO4)6", "space_group": "R-3", "share_of_atoms": 0.243, "formation_energy_eV_per_atom": -2.76, "structure_is_from": "the Materials Project"}, {"formula": "FePO4", "space_group": "P-1", "share_of_atoms": 0.167, "formation_energy_eV_per_atom": -2.197, "structure_is_from": "the Materials Project"}], "energy_above_that_mixture_meV_per_atom": 62}, "notes_on_the_results": {"notes": ["The crystal's relaxation began in space group R3 with 36 atoms in the primitive cell, and didn't keep that symmetry.", "Through its 6 O, each Fe shares a face with 1 Cr, and corners with 6 P. Through its 6 O, Cr1 shares faces with 2 Fe, and corners with 6 P. Through its 6 O, Cr2 shares faces with 1 Fe and 1 Ti, and corners with 6 P. Through its 6 O, Ti shares a face with 1 Cr, and corners with 6 P. Through its 4 O, each P shares corners with 3 Fe, 2 Cr and 1 Ti.", "The FePO₄ in the mixture lies 17 meV per atom below a measured form, which is in space group P3_121 (COD 1518115).", "No other structure of this formula was found to lie lower.", "The magnetic order is undecided, since the lowest states are too close to rank with confidence.", "Occupations of the d shells' natural orbitals, out of 1 for each spin, with U = 1 eV on Cr and 2.5 eV on Fe and 1.4 eV on Ti: Fe1, majority 1.00, 0.99 × 4 and minority 0.22, 0.21, 0.11 × 2, 0.08; Fe2, majority 1.00, 0.99 × 4 and minority 0.22, 0.20, 0.12, 0.11, 0.08; Fe3, majority 1.00, 0.99 × 4 and minority 0.22, 0.20, 0.11 × 2, 0.08; Cr1, majority 0.98, 0.97 × 2, 0.29, 0.27 and minority 0.21, 0.20, 0.07 × 2, 0.06. Other sites are left out.", "The electrons with a U may settle in several states, and this is the lowest that a search found in this cell. The orbitals with a U have less symmetry than the starting structure, and the atoms were free to follow.", "The band gap is indirect, from Γ to the zone-boundary point k = (0.5, 0.5, 0.5). Both edges of the gap belong to the majority spin. The least direct gap within one spin lies at a point near k = (0.44, 0.06, 0.37). Here k is in the reciprocal axes of the conventional cell."]}, "run_times": {"relaxation_and_ground_state": ["The learned potential PET-OMat, first guess at the structure, which DFT may not use (36 atoms): 12 s on 4 vCPUs (Intel Xeon).", "r²SCAN+U single point (36 atoms, 3×3×3 k-mesh, spin-polarised): 29 s on 16 vCPUs (AMD EPYC).", "r²SCAN+U search for the lowest filling of the orbitals, 3 runs (36 atoms, spin-polarised, light settings): from 66 s (8 k-points) to 22 min (9 k-points) on 4 vCPUs (AMD EPYC), summing to 29 min.", "r²SCAN+U single point, 61 runs (spin-polarised): from 18 s (36 atoms, 3×3×3 k-mesh, light settings) to 4.5 min (72 atoms, 72 k-points) on 16 vCPUs (AMD EPYC), summing to 72 min.", "r²SCAN+U relaxation, 9 runs (spin-polarised): from 2.5 min (36 atoms, 48 k-points, 6 steps) to 4.5 min (36 atoms, 98 k-points, 14 steps) on 16 vCPUs (AMD EPYC), summing to 30 min.", "r²SCAN+U single point with band energies, 2 runs (36 atoms, 144 k-points, spin-polarised): 2.0 min (bands at 53 k-points) and 5.4 min (bands at 230 k-points) on 16 vCPUs (AMD EPYC).", "Together these used 31 vCPU-hours."]}}